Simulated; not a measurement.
{"formula": "Al2Mo3O12", "space_group": "P2_1/c", "property": "relaxed structure and ground state", "method": {"name": "r²SCAN0", "program": "dft", "in_general": "The crystal is relaxed with density functional theory in a plane-wave PAW code, using r²SCAN0, a hybrid of r²SCAN with a quarter of exact exchange, with spin. DFT starts from a learned potential's guess (PET-MAD or PET-OMat) where that lies near the starting structure, and from the starting structure too where the guess goes far. A few collinear magnetic orders are tried wherever a moment survives, and the relaxation keeps the starting symmetry unless such an order lowers it. All this is at 0 K, for perfectly ordered crystals, without zero-point energy, spin–orbit coupling, a Hubbard U or long-range dispersion forces. Here r²SCAN relaxes each crystal first and searches its magnetic orders. r²SCAN0 then relaxes it again on a coarser k-mesh, and its energy is corrected to the usual mesh by the change that r²SCAN shows between the two. In HSE06, where we tested it, that leaves an error of about 2 meV per atom in an insulator, and up to 20 in a metal. Where both functionals give a crystal no moments and a gap of over 0.15 eV, and r²SCAN shows that the coarser mesh displaces its structure, that is corrected in the same way."}, "structure": {"cell": {"a": 15.379, "b": 9.019, "c": 15.343, "beta": 109.05}, "sites": [["Al", "4e", 0.0535, 0.0391, 0.1782], ["Al", "4e", 0.1848, 0.0287, 0.5664], ["Al", "4e", 0.3173, 0.5354, 0.4359], ["Al", "4e", 0.423, 0.5239, 0.8126], ["Mo", "4e", 0.0173, 0.7473, 0.0149], ["Mo", "4e", 0.132, 0.122, 0.7737], ["Mo", "4e", 0.2194, 0.6238, 0.866], ["Mo", "4e", 0.2571, 0.113, 0.1151], ["Mo", "4e", 0.3818, 0.6157, 0.233], ["Mo", "4e", 0.4876, 0.2481, 0.4915], ["O", "4e", 0.0109, 0.6101, 0.5892], ["O", "4e", 0.0155, 0.6817, 0.4081], ["O", "4e", 0.0445, 0.4973, 0.2794], ["O", "4e", 0.076, 0.1286, 0.5014], ["O", "4e", 0.0963, 0.1931, 0.2645], ["O", "4e", 0.1181, 0.6473, 0.0625], ["O", "4e", 0.1288, 0.5951, 0.7636], ["O", "4e", 0.1517, 0.0725, 0.13], ["O", "4e", 0.1632, 0.0794, 0.6776], ["O", "4e", 0.2022, 0.5245, 0.9563], ["O", "4e", 0.2295, 0.1038, 0.871], ["O", "4e", 0.2302, 0.6868, 0.3901], ["O", "4e", 0.2521, 0.2056, 0.5743], ["O", "4e", 0.277, 0.5112, 0.537], ["O", "4e", 0.2912, 0.5703, 0.1346], ["O", "4e", 0.3218, 0.5666, 0.8519], ["O", "4e", 0.3448, 0.0973, 0.2206], ["O", "4e", 0.3578, 0.5603, 0.3316], ["O", "4e", 0.396, 0.692, 0.7361], ["O", "4e", 0.4063, 0.1127, 0.9814], ["O", "4e", 0.4055, 0.6764, 0.5001], ["O", "4e", 0.4525, 0.1356, 0.3945], ["O", "4e", 0.4805, 0.525, 0.2295], ["O", "4e", 0.4999, 0.645, 0.9089]], "relaxed_in": "r²SCAN0", "starting_structure": "a measured one from the Crystallography Open Database", "before_relaxation": {"space_group": "P2_1/c", "cell": {"a": 15.425, "b": 9.044, "c": 15.38, "beta": 109}, "sites": [["Al", "4e", 0.05, 0.046, 0.177], ["Al", "4e", 0.179, 0.029, 0.562], ["Al", "4e", 0.313, 0.526, 0.432], ["Al", "4e", 0.42, 0.521, 0.811], ["Mo", "4e", 0.018, 0.745, 0.0154], ["Mo", "4e", 0.1318, 0.122, 0.7738], ["Mo", "4e", 0.2194, 0.626, 0.8663], ["Mo", "4e", 0.2563, 0.111, 0.113], ["Mo", "4e", 0.3805, 0.618, 0.2335], ["Mo", "4e", 0.4888, 0.247, 0.4923], ["O", "4e", 0.0095, 0.608, 0.5897], ["O", "4e", 0.0155, 0.68, 0.4064], ["O", "4e", 0.046, 0.501, 0.2805], ["O", "4e", 0.0737, 0.128, 0.5022], ["O", "4e", 0.0958, 0.19, 0.2648], ["O", "4e", 0.1197, 0.646, 0.0667], ["O", "4e", 0.1236, 0.599, 0.7616], ["O", "4e", 0.1482, 0.069, 0.1282], ["O", "4e", 0.1676, 0.083, 0.6779], ["O", "4e", 0.2013, 0.528, 0.9563], ["O", "4e", 0.2314, 0.105, 0.8707], ["O", "4e", 0.2307, 0.683, 0.3892], ["O", "4e", 0.2506, 0.208, 0.5708], ["O", "4e", 0.2727, 0.515, 0.5369], ["O", "4e", 0.2946, 0.57, 0.1326], ["O", "4e", 0.3225, 0.557, 0.8495], ["O", "4e", 0.3445, 0.098, 0.2175], ["O", "4e", 0.3562, 0.563, 0.3312], ["O", "4e", 0.397, 0.697, 0.7363], ["O", "4e", 0.4036, 0.115, 0.986], ["O", "4e", 0.4073, 0.673, 0.5047], ["O", "4e", 0.4471, 0.139, 0.3917], ["O", "4e", 0.4817, 0.52, 0.2317], ["O", "4e", 0.498, 0.642, 0.9096]]}}, "values": {"volume_Å3_per_atom": 14.79, "density_g_per_cm3": 3.53, "formation_energy_eV_per_atom": -2.419, "band_gap_eV": 6.62, "least_direct_gap_eV": 6.63, "magnetic_order": "none"}, "measured": ["The calculation began from the structure of COD 1530062 (Harrison et al., Journal of Solid State Chemistry, 1988)."], "notes_on_the_results": {"notes": ["Relaxed Al₂Mo₃O₁₂: space group P2_1/c, 136 atoms in the primitive cell, 14.79 Å³ per atom, 3.53 g/cm³", "Neighbours: Al1, Al2, Al3 and Al4 have 6 O at 1.85 to 1.91 Å [AlO₆ octahedron]. Mo1, Mo2, Mo3, Mo4, Mo5 and Mo6 have 4 O at 1.73 to 1.75 Å [MoO₄ tetrahedron]. O1, O2, O3, O4, O5, O6, O7, O8, O9, O10, O11, O12, O13, O14, O15, O16, O17, O18, O19, O20, O21, O22, O23 and O24 have 1 Mo at 1.73 to 1.75 Å and 1 Al at 1.85 to 1.91 Å (Mo–O–Al 137 to 174°). The shortest Al–Mo distance is 3.40 Å.", "Formation energy: −2.419 eV per atom, from fcc Al (space group Fm-3m), bcc Mo (space group Im-3m) and O₂ molecules.", "Magnetism: no moments.", "r²SCAN had relaxed the crystal to 14.96 Å³ per atom.", "Band gap (r²SCAN0): 6.62 eV, indirect, from Γ to a point near k = (0.58, 0, −0.42). At their nearest, the two edges' k-points lie 0.26 Å⁻¹ apart. The least direct gap is 6.63 eV, at Γ. On this structure r²SCAN's gap is 4.46 eV, and its least direct gap is 4.47 eV. Here k is in the reciprocal axes of the conventional cell."]}, "run_times": {"this_calculation": ["The learned potential PET-MAD, first guess at the structure, which DFT may not use (136 atoms): 55 s on 4 vCPUs (AMD EPYC).", "r²SCAN single point, 4 runs (136 atoms): from 52 s (2 k-points) to 2.4 min (24 k-points) on 16 vCPUs, summing to 5.8 min.", "r²SCAN relaxation (136 atoms, 9 k-points, 6 steps): 59 s on 16 vCPUs (Intel Xeon).", "r²SCAN0 relaxation (136 atoms, 2 k-points, 6 steps): 3.1 min on 32 vCPUs (AMD EPYC).", "r²SCAN single point with band energies, 3 runs (136 atoms, 9 k-points): from 43 s (bands at 10 k-points) to 81 s (bands at 26 k-points) on 16 vCPUs (AMD EPYC), summing to 3.2 min.", "r²SCAN0 single point with band energies (136 atoms, 2 k-points, bands at 2 k-points): 5.8 min on 32 vCPUs (Intel Xeon).", "Together these used 7.5 vCPU-hours."]}}